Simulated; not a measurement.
{"formula": "CaNiCuP2", "space_group": "I-4m2", "property": "electric field gradients and quadrupole couplings", "method": {"name": "r²SCAN", "program": "our DFT code", "known_error": "In our tests on 74 crystals, 83 quadrupole couplings of various elements lay typically 10% from the measured ones, and within 25% four times in five, though small ones can be far off."}, "notes": ["The gradients are for atoms at rest. Vzz is the tensor's principal value of largest size. A coupling is the size of eQVzz/h, for the isotope's tabulated quadrupole moment Q (Stone, IAEA, INDC(NDS)-0833, 2021).", "The gradient at Ni is less sure than the known error says. In our repeats of gradients over 0.3 × 10²¹ V/m² that passed our other checks, our DFT code's and VASP's sizes differed by over a quarter at 17 of 48 sites of Ni and 12 of 44 of Ir, against 4% of all others."], "caution": "Some of these results are doubtful; see the notes after them.", "values": {"sites": {"Ca": {"Vzz_1e21_V_per_m2": -0.46, "asymmetry": 0.0, "isotope": "43Ca", "quadrupole_coupling_size_MHz": 0.451, "highest_NQR_line_MHz": 0.097}, "Ni": {"Vzz_1e21_V_per_m2": 1.03, "asymmetry": 0.0, "isotope": "61Ni", "quadrupole_coupling_size_MHz": 4.04, "highest_NQR_line_MHz": 2.02}, "Cu": {"Vzz_1e21_V_per_m2": 0.31, "asymmetry": 0.0, "Vzz_axis": "along c", "isotope": "63Cu", "quadrupole_coupling_size_MHz": 1.67, "highest_NQR_line_MHz": 0.833}, "P": {"Vzz_1e21_V_per_m2": 7.01, "asymmetry": 0.06}}}, "structure": {"cell": {"a": 3.927, "c": 9.487}, "sites": [["Ca", "2a", 0, 0, 0], ["Ni", "2c", 0, 0.5, 0.25], ["Cu", "2d", 0, 0.5, 0.75], ["P", "4e", 0, 0, 0.3798]], "relaxed_in": "r²SCAN", "starting_structure": "a calculated one from the Alexandria database"}, "ground_state": {"method": "r²SCAN", "program": "our DFT code", "energy_above_hull_meV_per_atom": 8, "magnetic_order": "none"}, "notes_on_the_results": {"notes": ["At Cu, a coarser mesh of k-points changes the gradient by 7%.", "By Löwdin's projections, Cu's d orbitals hold 9.70 electrons, and dxy + dx²−y² − (dxz + dyz)/2 − dz² is +0.01, with z along the axis of Vzz. These counts move charge from anions to cations, so they compare only between sites with like neighbours, and to about 0.03 electron. A positive imbalance makes Vzz more positive, but uneven p orbitals, which aren't counted, often outweigh it.", "At Ca, Ni and P, a coarser mesh of k-points may change the gradient by up to a quarter, or by 0.04 × 10²¹ V/m² where it is small."]}, "run_times": {"this_property": ["Our DFT code, r²SCAN single point with electric field gradients, 2 runs (5 atoms): 26 s (3,087 k-points) and 47 s (5,400 k-points) on 4 vCPUs (AMD EPYC).", "Our DFT code, r²SCAN single point (5 atoms, 1,200 k-points): 18 s on 4 vCPUs (AMD EPYC).", "Together these used 6.1 vCPU-minutes."]}}